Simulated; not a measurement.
{"formula": "HfTa5C5", "space_group": "C2/m", "property": "core-level binding energy in X-ray photoemission", "of": {"line": "Hf 4f7/2"}, "method": {"name": "HSE06 without the valence electrons' spin–orbit coupling, with a core electron lifted to the Fermi level on one atom in a supercell of 44 atoms, and the valence electrons relaxed (ΔSCF)", "program": "dft", "known_error": "In our tests without moments, this calculation in HSE06 put 15 measured lines of elements past Ti too low by 0.4 to 2.8 eV, so only differences between one element's crystals should be set against measurements."}, "notes": ["The energies are the calculation's own, with no measured line to set their scale. In the supercell, the DFT code's search for a lower state of the electrons was off. Satellites, vibrations and surfaces are left out."], "structure": {"cell": {"a": 9.957, "b": 4.504, "c": 6.282, "beta": 108.58}, "sites": [["Hf", "2a", 0, 0, 0], ["Ta", "2c", 0, 0, 0.5], ["Ta", "4i", 0.3286, 0, 0.6682], ["Ta", "4i", 0.3301, 0, 0.1634], ["C", "2b", 0, 0.5, 0], ["C", "4i", 0.1679, 0, 0.3379], ["C", "4i", 0.1707, 0, 0.8327]], "relaxed_in": "r²SCAN", "starting_structure": "a calculated one from the Alexandria database"}, "values": {"binding_energy_from_the_fermi_level_eV": 14.51, "counted_from": "the Fermi level"}, "ground_state": {"method": "r²SCAN", "program": "dft", "energy_above_hull_meV_per_atom": 32, "magnetic_order": "none"}, "notes_on_the_results": {"notes": ["The same calculation in plain r²SCAN gives 15.22 eV. Part of that difference is the core's own, and alike in all of the element's crystals."]}, "run_times": {"this_property": ["HSE06 single point (11 atoms, 200 k-points): 32 s on 16 vCPUs (Intel Xeon).", "HSE06 ΔSCF core-level binding energy from a ground state and a spin-polarised core-hole run (44 atoms, 48 k-points): 32 min on 32 vCPUs (Intel Xeon).", "r²SCAN single point (11 atoms, 192 k-points): 30 s on 4 vCPUs (Intel Xeon).", "r²SCAN ΔSCF core-level binding energy from a ground state and a spin-polarised core-hole run (44 atoms, 48 k-points): 79 s on 16 vCPUs (Intel Xeon).", "Together these used 18 vCPU-hours."]}}